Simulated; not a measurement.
{"formula": "C13H18Cl2FeN4O", "space_group": "P1", "property": "relaxed structure and formation energy", "method": {"name": "r²SCAN+rVV10", "program": "dft", "known_error": "On molecular and organic crystals with hydrogen in our tests, none with a Hubbard U, it put 14 formation energies 0.1 eV per atom below their measured enthalpies, and made volumes 5% too small, on average. Its competing phases and elements may have used any of our builds. Put on one zero, their energies agreed within 0.13 meV per atom in nine of ten, but about one magnetic run in fifty ended in another state."}, "notes": ["The hull is built from a list of measured and predicted phases of these elements, in the same method. Most of those were relaxed by a learned potential and then loosely by DFT, which in a few left the potential's cell as it was.", "In our tests the cohesive energies of 22 transition metals missed by 0.4 eV per atom on average, and a compound carries its elements' errors in proportion.", "The formation energy leaves out zero-point energy, which matters with so much hydrogen, and in our tests those of compounds rich in N–H bonds lay 0.06 to 0.19 eV per atom below their measured enthalpies.", "The cohesive energy is relative to free atoms, and not to free molecules.", "An organic compound can lie far above the hull and still keep, since its bonds change only over high barriers.", "The groups are judged by their atoms' distances, and leave out bonds to metals.", "A label such as N1 counts that element's sites, in the structure's order.", "Our list of phases has no other structure of this formula, so none was compared.", "Without a U, the gap in r²SCAN+rVV10 of a compound with moments on an open d shell can be several times too narrow.", "r²SCAN+rVV10 can choose the wrong magnetic order, or give one to a crystal that really has none."], "caution": "Some of these results are doubtful; see the notes after them.", "structure": {"cell": {"a": 6.877, "b": 7.389, "c": 8.976, "alpha": 113.81, "beta": 92.17, "gamma": 108.24}, "sites": [["N", "1a", 0, 0, 0], ["N", "1a", 0.0146, 0.209, 0.33], ["N", "1a", 0.3272, 0.7999, 0.0446], ["N", "1a", 0.4802, 0.6246, 0.3233], ["H", "1a", 0.0116, 0.5009, 0.7292], ["H", "1a", 0.064, 0.4818, 0.2884], ["H", "1a", 0.0933, 0.1908, 0.5507], ["H", "1a", 0.1617, 0.8856, 0.8191], ["H", "1a", 0.1943, 0.7308, 0.5631], ["H", "1a", 0.3253, 0.5831, 0.609], ["H", "1a", 0.3403, 0.346, 0.9299], ["H", "1a", 0.3985, 0.4077, 0.7612], ["H", "1a", 0.4402, 0.7561, 0.3745], ["H", "1a", 0.6175, 0.639, 0.2811], ["H", "1a", 0.596, 0.5128, 0.9404], ["H", "1a", 0.5948, 0.1504, 0.967], ["H", "1a", 0.6443, 0.0255, 0.6718], ["H", "1a", 0.7113, -0.0059, 0.2246], ["H", "1a", 0.7382, 0.2508, 0.2533], ["H", "1a", 0.821, 0.11, 0.4811], ["H", "1a", 0.8518, 0.4784, 0.559], ["H", "1a", 0.937, 0.8892, 0.5957], ["Fe", "1a", 0.177, 0.9855, 0.2019], ["C", "1a", 0.0314, 0.9391, 0.8439], ["C", "1a", 0.1476, 0.4265, 0.3573], ["C", "1a", 0.1807, 0.5716, 0.544], ["C", "1a", 0.3494, 0.4341, 0.2943], ["C", "1a", 0.3719, 0.653, 0.9761], ["C", "1a", 0.43, 0.4702, 0.8963], ["C", "1a", 0.7158, 0.087, 0.9264], ["C", "1a", 0.7451, 0.0181, 0.7636], ["C", "1a", 0.8157, 0.1348, 0.217], ["C", "1a", 0.8455, 0.074, 0.0415], ["C", "1a", 0.9067, 0.9426, 0.7211], ["C", "1a", 0.9735, 0.2256, 0.496], ["C", "1a", 0.9915, 0.454, 0.596], ["O", "1a", 0.3894, 0.2704, 0.2174], ["Cl", "1a", 0.3913, 0.0595, 0.4642], ["Cl", "1a", 0.9083, 0.6804, 0.1859]], "relaxed_in": "r²SCAN+rVV10", "before_relaxation": {"source": "a measured one from the Crystallography Open Database", "space_group": "P1", "cell": {"a": 6.89, "b": 7.489, "c": 9.056, "alpha": 113.72, "beta": 92.02, "gamma": 107.18}, "sites": [["N", "1a", 0, 0, 0], ["N", "1a", 0.0128, 0.2092, 0.3277], ["N", "1a", 0.3299, 0.7905, 0.0392], ["N", "1a", 0.4714, 0.6073, 0.3162], ["H", "1a", 0.01, 0.4978, 0.7078], ["H", "1a", 0.0618, 0.4663, 0.2866], ["H", "1a", 0.0758, 0.1984, 0.5477], ["H", "1a", 0.1447, 0.8936, 0.8163], ["H", "1a", 0.1704, 0.7044, 0.5498], ["H", "1a", 0.3026, 0.5815, 0.5942], ["H", "1a", 0.3973, 0.3732, 0.9], ["H", "1a", 0.4285, 0.45, 0.7585], ["H", "1a", 0.4425, 0.7083, 0.3568], ["H", "1a", 0.5745, 0.6173, 0.2778], ["H", "1a", 0.6124, 0.5384, 0.9091], ["H", "1a", 0.6131, 0.1497, 0.9629], ["H", "1a", 0.6629, 0.0345, 0.6891], ["H", "1a", 0.7165, 0.0154, 0.2248], ["H", "1a", 0.7531, 0.2478, 0.2494], ["H", "1a", 0.8328, 0.1348, 0.4857], ["H", "1a", 0.859, 0.4769, 0.5567], ["H", "1a", 0.9346, 0.9044, 0.6163], ["Fe", "1a", 0.1737, 0.9848, 0.2041], ["C", "1a", 0.0325, 0.9423, 0.8451], ["C", "1a", 0.1412, 0.4203, 0.3504], ["C", "1a", 0.1715, 0.5658, 0.5337], ["C", "1a", 0.345, 0.4241, 0.2898], ["C", "1a", 0.3867, 0.6593, 0.9664], ["C", "1a", 0.4624, 0.4916, 0.8762], ["C", "1a", 0.7196, 0.0934, 0.9297], ["C", "1a", 0.75, 0.0273, 0.7686], ["C", "1a", 0.8142, 0.1363, 0.2162], ["C", "1a", 0.8468, 0.0763, 0.0417], ["C", "1a", 0.9098, 0.9505, 0.7257], ["C", "1a", 0.9717, 0.23, 0.4935], ["C", "1a", 0.9854, 0.4538, 0.588], ["O", "1a", 0.3872, 0.263, 0.2181], ["Cl", "1a", 0.3851, 0.0431, 0.4573], ["Cl", "1a", 0.906, 0.685, 0.1854]]}}, "values": {"formation_energy_eV_per_atom": -0.225, "energy_above_hull_meV_per_atom": 175, "cohesive_energy_eV_per_atom": 4.63, "band_gap_eV": 1.09, "gap_is_direct": false, "least_direct_gap_eV": 1.11, "density_g_per_cm3": 1.59, "volume_Å3_per_atom": 9.98, "magnetic_order": "ferromagnetic", "kind_of_order_is_decided_in_this_method": false, "net_moment_μB_per_formula_unit": 4.0, "covalent_groups_of_non_metals_per_formula_unit": {"C11H15N3O": 1, "C2H3N": 1}, "dimensions_of_bonding": 0, "is_polar": true, "nearest_neighbours_Å": {"N–H": 1.02, "H–C": 1.08, "N–C": 1.16, "C–O": 1.25, "N–Fe": 2.09, "H–Cl": 2.19}, "neighbours": {"N1": "2 C at 1.34 Å (119° apart) and 1 Fe at 2.20 Å", "N2": "3 C (1 at 1.48 and 2 at 1.49 Å) and 1 Fe at 2.24 Å", "N3": "1 C at 1.16 Å and 1 Fe at 2.09 Å (C–N–Fe 158°)", "N4": "2 H at 1.02 Å (119° apart) and 1 C at 1.32 Å", "H1, H2, H3, H4, H5, H6, H7, H8, H11, H12, H13, H14, H15, H16, H17 and H18": "1 C at 1.08 to 1.10 Å", "H9 and H10": "1 N at 1.02 Å, facing 1 Cl at 2.19 to 2.20 Å (N–H···Cl 171 to 177°)", "Fe": "3 N (1 at 2.09, 1 at 2.20 and 1 at 2.24 Å), 1 O at 2.10 Å and 2 Cl at 2.37 and 2.49 Å [FeN₃OCl₂ octahedron, angles 75 to 96°]", "C1": "1 H at 1.08 Å, 1 N at 1.34 Å and 1 C at 1.38 Å (N–C–C 123°)", "C2": "1 H at 1.10 Å, 1 N at 1.49 Å and 2 C at 1.51 and 1.54 Å", "C3 and C13": "2 H at 1.09 to 1.10 Å (108° apart) and 2 C at 1.52 to 1.54 Å (C–C–C 101 to 103°)", "C4": "1 O at 1.25 Å, 1 N at 1.32 Å (O–C–N 122°) and 1 C at 1.51 Å", "C5": "1 N at 1.16 Å and 1 C at 1.44 Å (N–C–C 178°)", "C6": "3 H (2 at 1.09 and 1 at 1.10 Å) and 1 C at 1.44 Å", "C7, C8 and C11": "1 H at 1.08 to 1.09 Å and 2 C at 1.38 to 1.39 Å (C–C–C 118 to 119°)", "C9 and C12": "2 H at 1.09 to 1.10 Å (107 to 109° apart), 1 N at 1.48 to 1.49 Å and 1 C at 1.50 to 1.52 Å (N–C–C 105 to 111°)", "C10": "1 N at 1.34 Å and 2 C at 1.39 and 1.50 Å", "O": "1 C at 1.25 Å and 1 Fe at 2.10 Å (C–O–Fe 117°)", "Cl1 and Cl2": "1 H at 2.19 to 2.20 Å (bonded to another atom) and 1 Fe at 2.37 to 2.49 Å"}, "lowest_mixture_of_other_formulas": [{"formula": "NH4Cl", "space_group": "P-43m", "share_of_atoms": 0.308, "formation_energy_eV_per_atom": -0.706, "structure_is_from": "the Materials Project"}, {"formula": "C", "share_of_atoms": 0.307}, {"formula": "NH3", "space_group": "P2_13", "share_of_atoms": 0.202, "formation_energy_eV_per_atom": -0.365, "structure_is_from": "the Materials Project"}, {"formula": "CH4", "space_group": "I-43m", "share_of_atoms": 0.131, "formation_energy_eV_per_atom": -0.258, "structure_is_from": "the Materials Project"}, {"formula": "Fe3O4", "space_group": "Fd-3m", "share_of_atoms": 0.045, "formation_energy_eV_per_atom": -1.677, "structure_is_from": "the Materials Project"}, {"formula": "Fe8N", "space_group": "I4/mmm", "share_of_atoms": 0.007, "formation_energy_eV_per_atom": -0.074, "structure_is_from": "the Materials Project"}], "energy_above_that_mixture_meV_per_atom": 175}, "measured": ["The calculation began from the structure of COD 7029607 (Moelands et al., Dalton transactions, 2014, doi:10.1039/c3dt53266f).", "Measured: volume 10.32 Å³/atom (110 K, diffraction)."], "notes_on_the_results": {"notes": ["DFT reaches this structure both by itself and after a learned potential has taken the relaxation's first steps. No distortion of lower symmetry was looked for, except any that an order of spins or orbitals brings, so the crystal may be unstable against one.", "Another state ties with parallel spins, which are shown by convention.", "The lowest orders that were compared lie within 1 meV per magnetic atom of each other, so in this method the crystal would order only below about 10 K, if at all, unless other pairs of spins couple more strongly.", "The strongest bonds, judged by their lengths, form separate FeC₁₃ON₄H₁₈Cl₂ groups, and the shortest contact between those is H–H at 2.17 Å. Between atoms other than H it is N–Cl at 3.21 Å.", "The formation energy is relative to N₂ molecules, H₂ molecules, ferromagnetic bcc Fe, graphite, O₂ molecules and Cl₂ molecules.", "The magnetic order is undecided, since the lowest states are too close to rank with confidence.", "The band gap is indirect, from the zone-boundary point k = (0.5, 0, 0) to Γ. Both edges of the gap belong to the minority spin. The least direct gap within one spin lies at Γ. Here k is in the reciprocal axes of the conventional cell."]}, "run_times": {"relaxation_and_ground_state": ["The learned potential PET-OMat, first guess at the structure, which DFT may not use (39 atoms): 16 s on 4 vCPUs (Intel Xeon).", "r²SCAN+rVV10 single point, 19 runs: from 6 s (39 atoms, 18 k-points, light settings) to 71 s (39 atoms, 120 k-points, spin-polarised) on 16 vCPUs (AMD EPYC), summing to 6.6 min.", "r²SCAN+rVV10 relaxation, 13 runs: from 26 s (39 atoms, 120 k-points, 2 steps) to 3.2 min (78 atoms, 72 k-points, spin-polarised, 2 steps) on 16 vCPUs (AMD EPYC), summing to 20 min.", "r²SCAN+rVV10 single point with band energies, 2 runs (39 atoms, 120 k-points, spin-polarised): 85 s (bands at 37 k-points) and 93 s (bands at 106 k-points) on 16 vCPUs (AMD EPYC).", "Together these used 7.8 vCPU-hours."]}}